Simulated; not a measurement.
{"formula": "Mg3RuIr2Sn3", "space_group": "P-62m", "property": "optical response and colour of a metal", "method": {"name": "r²SCAN", "program": "dft", "known_error": "In our tests on 21 metals, its reflectance near 633 nm missed the measured one by 4 percentage points in the median, but by 19 to 28 in copper, TiN and AuAl₂, and in an earlier test by 38 in VN."}, "notes": ["The spectrum is that of independent particles, without local fields or spin–orbit coupling. The free electrons' damping isn't calculated, but taken as 0.1 eV. The transitions between bands are smeared by 0.1 eV, and their lifetimes, which would smooth peaks and dips, are left out.", "A reflectance is a flat surface's at normal incidence, and the colour is that of its mirror reflection in daylight. They and ε are means over polarisations. The film is free-standing and has that mean ε, and the sunlight is AM1.5G. The sphere is far smaller than the wavelength, and a value for a range is a mean over photon energy. The dip is the lowest clear local minimum from 390 to 750 nm, and its place is only rough.", "The lowest plasmon is taken as the first energy at which ε₁ rises through zero with an ε₂ under 2, or under 5 if that zero is sharp. The strongest peak of energy loss can lie far higher. Over 8 eV ε₁ often grazes zero, so the plasmon can be many eV wide, and another zero could have counted. Its energy hasn't been tested against measurement."], "values": {"unscreened_plasma_energy_of_free_electrons_eV": 4.35, "least_unscreened_plasma_energy_over_polarisations_eV": 3.49, "polarisation_of_plasmon_and_onset": "across c", "lowest_plasmon_eV": 16.98, "interband_onset_eV": null, "reflectance_percent": {"450 nm": 39, "550 nm": 50, "633 nm": 51, "650 nm": 53}, "permittivity_at_633_nm": {"ε1": -1.9, "ε2": 13}, "dip_in_reflectance": {"wavelength_nm": 410, "reflectance_percent": 33}, "interband_ε2": {"0.5 eV": 43, "0.75 eV": 30, "1 eV": 31, "1.25 eV": 26, "1.5 eV": 19, "2 eV": 13, "3 eV": 8.1, "5 eV": 9.4}, "plasmonic_quality_−ε1/ε2_at_633_nm": 0.14, "colour_CIELAB": {"L*": 76, "a*": -4, "b*": 11, "C*": 11}, "sunlight_absorbed_by_an_opaque_piece_percent": 43, "daylight_through_a_10_nm_film_percent": 33, "width_of_hyperbolic_range_eV": 0.0, "absorption_of_a_small_sphere_in_water_um2_per_um3": {"400 to 700 nm": 21, "700 to 1350 nm": 5.5}, "mean_interband_ε2_from_800_to_2500_nm": 28}, "structure": {"cell": {"a": 7.547, "c": 3.252}, "sites": [["Mg", "3f", 0.3853, 0, 0], ["Ru", "1a", 0, 0, 0], ["Ir", "2d", "1/3", "2/3", 0.5], ["Sn", "3g", 0.7158, 0, 0.5]], "relaxed_in": "r²SCAN", "starting_structure": "a calculated one from the Alexandria database"}, "ground_state": {"method": "r²SCAN", "program": "dft", "energy_above_hull_meV_per_atom": 49, "magnetic_order": "none"}, "notes_on_the_results": {"notes": ["The free electrons' plasma energy is 4.35 eV (4.7 across c and 3.5 along c). The plasmon is given for light polarised across c, where the crystal conducts best. That polarisation's ε₁ first rises through zero at 2.76 eV, but with an ε₂ of 7.5 that is too damped to count as a plasmon. The lowest zero that is sharp, or has little loss, is the plasmon at 16.98 eV.", "Up to 8 eV, the mean ε₂ of the transitions between bands has a local peak of 13 at 4.1 eV. For light polarised across c, the ε₂ of the transitions between bands is already over 1 at 0.3 eV, the lowest energy that is looked at, so no onset is given. A clear window, in which it stays under 1 just above the plasmon, is looked for only where the plasmon lies under 5 eV.", "At 633 nm, by axis, ε is −4.5 + 13i across c and 3.2 + 14i along c. Depending on the polarisation, it reflects 55% across c and 44% along c, a contrast of 11 points.", "Between 0.5 and 5 eV, a small sphere of it in water absorbs with its most prominent peak at 2.68 eV, where its cross-section for each volume is 29 μm² per μm³ and ε is −0.81 + 7.7i for the polarisation that absorbs most. By 5 eV that cross-section has risen further, to 54. The sphere's plasmon needs ε₁ near −3.5 and a small ε₂.", "From 1.74 eV to 2.75 eV, ε₁ is negative for one polarisation and positive for another, and that is the widest of several such stretches. But to count as hyperbolic it has to be larger in size than ε₂ in both, and no such range is 0.05 eV wide. Within that stretch it comes nearest at 2.02 eV, where ε is −3.9 + 13i across c and 4.4 + 14i along c."]}, "run_times": {"this_property": ["r²SCAN single point with independent-particle optics (9 atoms, 468 k-points, 126 bands, k·p interpolation between the k-points): 84 s on 4 vCPUs (AMD EPYC)."]}}